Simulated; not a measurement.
{"formula": "TlSrScCl6", "space_group": "P-31c", "property": "band gap", "method": {"name": "HSE06, without phonons or spin–orbit coupling, but for the values that name the coupling", "program": "dft"}, "notes": ["The change that spin–orbit coupling makes to the gap is from HSE06 made self-consistent with it.", "In our tests on five halides of Tl or Pb, HSE06's gap with the coupling was 0.4 to 1.0 eV narrower than the measured one."], "structure": {"cell": {"a": 7.148, "c": 12.515}, "sites": [["Tl", "2b", 0, 0, 0], ["Sr", "2c", "1/3", "2/3", 0.25], ["Sc", "2d", "2/3", "1/3", 0.25], ["Cl", "12i", 0.0405, 0.392, 0.634]], "relaxed_in": "r²SCAN+rVV10", "starting_structure": "a calculated one from the Alexandria database"}, "values": {"band_gap_eV": 4.47, "gap_type": "indirect", "valence_top_at": "Γ", "conduction_bottom_at": "M", "least_direct_gap_eV": 4.62, "least_direct_gap_at": "Γ", "band_gap_with_spin_orbit_eV": 4.41, "least_direct_gap_with_spin_orbit_eV": 4.49}, "ground_state": {"method": "r²SCAN+rVV10", "program": "dft", "energy_above_hull_meV_per_atom": 49, "band_gap_eV": 3.54, "band_gap_with_spin_orbit_eV": 3.5, "magnetic_order": "none"}, "notes_on_the_results": {"on_the_method": {"known_error": "In our tests on ten ionic halides to which it gave 4 to 6 eV, HSE06 was 1.1 to 2.6 eV narrower than the measured band gap."}}, "run_times": {"this_property": ["HSE06 single point with band energies (18 atoms, 12 k-points, bands at 3 k-points): 28 s on 16 vCPUs (Intel Xeon).", "HSE06 single point (18 atoms, 12 k-points): 13 s on 16 vCPUs (Intel Xeon).", "HSE06+SOC single point (18 atoms, 12 k-points): 1.8 min on 16 vCPUs (Intel Xeon).", "Together these used 40 vCPU-minutes."]}}